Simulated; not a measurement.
{"formula": "Y2RuSn2", "space_group": "Ibam", "property": "Mössbauer parameters", "of": {"nucleus": "119Sn"}, "method": {"name": "r²SCAN", "program": "dft", "known_error": "In our tests its isomer shifts missed 27 measured ones by 0.12 mm/s on average, and its splittings were typically a quarter off, and too large for tin(II)."}, "notes": ["The parameters are for atoms at rest. Velocities are for the γ ray of 23.87 keV. The splitting has the sign of eQVzz, for the excited level's tabulated quadrupole moment Q of −132 mb (Stone, IAEA, INDC(NDS)-0833, 2021).", "The isomer shift is against CaSnO₃ or SnO₂, from the density at the nucleus by a straight line that is fitted to the measured shifts of 27 sites. How well it ranks similar crystals hasn't been tested.", "Spin–orbit coupling is left out, which can move the gradients at and beside Sn. In our tests it moved some heavy elements' by next to nothing, and Bi's in Bi₂Se₃ by over half."], "values": {"sites": {"Sn": {"isomer_shift_mm_per_s": 1.86, "quadrupole_splitting_mm_per_s": 1.3, "Vzz_1e21_V_per_m2": -15.4, "asymmetry": 0.36, "Vzz_axis": "at 37° to its shortest bond (to Ru)"}}}, "structure": {"cell": {"a": 6.311, "b": 12.718, "c": 6.239}, "sites": [["Y", "8j", 0.2128, 0.1586, 0], ["Ru", "4a", 0, 0, 0.25], ["Sn", "8j", 0.1926, 0.4139, 0]], "relaxed_in": "r²SCAN", "starting_structure": "a calculated one from the Alexandria database"}, "ground_state": {"method": "r²SCAN", "program": "dft", "energy_above_hull_meV_per_atom": 104, "magnetic_order": "none"}, "notes_on_the_results": {"notes": ["By Löwdin's projections, Sn's valence shell holds 1.39 s and 2.95 p electrons, of which the p orbital along the axis of Vzz holds 1.08 electrons, and the two across it 0.93 each on average. These counts move charge from anions to cations, so they compare only between sites with like neighbours, and to about 0.03 electron. In our tests an imbalance of under 0.2 electron followed the gradient poorly. In a few test crystals an s electron was worth about +3.6 mm/s of shift, and a p electron −0.4.", "The remaining notes are on the crystal's structure and ground state.", "Another structure of this formula, one from Alexandria in space group C2/m, lies 89 meV per atom below the crystal."]}, "run_times": {"this_property": ["r²SCAN single point with electric field gradients, 2 runs (10 atoms): 20 s (720 k-points) and 41 s (1,600 k-points) on 16 vCPUs (Intel Xeon).", "r²SCAN single point (10 atoms, 360 k-points): 60 s on 4 vCPUs (Intel Xeon).", "Together these used 20 vCPU-minutes."]}}